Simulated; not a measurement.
{"formula": "AcMgAgP2", "space_group": "P3m1", "property": "refractive index and optical absorption", "method": {"name": "r²SCAN by independent particles, moved to HSE06's gap, without excitons, local fields, phonons or spin–orbit coupling", "program": "dft", "known_error": "In our tests on 54 crystals with direct gaps over 1.2 eV, it missed the refractive index measured below the gap by 3% on average, while Abbe numbers were about a quarter too high, and absorption near the edge was often only half the measured."}, "notes": ["The onsets share the error of HSE06's gap. In our tests on 80 compounds of Cu or Ag, HSE06 missed the measured gap by 0.35 eV on average, and was usually too narrow."], "caution": "Some of these results are doubtful; see the notes after them.", "values": {"refractive_index_at_long_wavelengths": 3.19, "electronic_permittivity": 10.2, "refractive_index_at_589_nm": 4.19, "refractive_index_at_589_nm_by_polarisation": {"across c": 4.2, "along c": 4.19}, "birefringence_at_long_wavelengths": 0.013, "birefringence_at_589_nm": 0.01, "abbe_number": null, "onset_of_direct_absorption_at_1_per_μm_eV": 2.0, "onset_above_band_gap_eV": 0.63, "onset_of_direct_absorption_at_10_per_μm_eV": 2.24, "direct_absorption_at_589_nm_per_μm": 4.5, "efficiency_of_an_ideal_solar_cell_0.5_μm_thick_by_direct_absorption_percent": 14.0}, "structure": {"cell": {"a": 4.348, "c": 7.166}, "sites": [["Ac", "1a", 0, 0, 0], ["Mg", "1b", "1/3", "2/3", 0.4037], ["Ag", "1c", "2/3", "1/3", 0.6499], ["P", "1b", "1/3", "2/3", 0.7619], ["P", "1c", "2/3", "1/3", 0.2733]], "relaxed_in": "r²SCAN", "starting_structure": "a calculated one, made by putting other elements into a structure from the Materials Project or the Crystallography Open Database and relaxing it with the learned potential PET-OMat"}, "ground_state": {"method": "r²SCAN", "program": "dft", "energy_above_hull_meV_per_atom": 0, "magnetic_order": "none"}, "notes_on_the_results": {"notes": ["Every transition is moved up by 0.26 eV, which makes the least direct gap 1.99 eV, as in HSE06. The band gap in HSE06 is 1.37 eV, and without phonons nothing is absorbed between the two.", "The transition across r²SCAN's least direct gap, at L, is weak: its Kane energy 2|p|²/m is 0.81 eV, as a mean over polarisations (1.2 across c and 0.00 along c). The first transition at that point whose mean Kane energy is 1 eV or more lies 0.25 eV higher.", "Some polarisation reaches 1 per μm at 1.99 eV, and at 2.11 eV all of them do, a spread of 0.12 eV. By axis, it is first reached at 1.99 eV across c and 2.11 eV along c.", "Up to 9 eV, the mean ε₂, smoothed by 0.1 eV, has peaks of 13 at 2.7 eV and 13 at 3.8 eV.", "Light of 589 nm lies above the direct gap, so the index there is the real part of a complex one, which we haven't tested and which can change fast with the wavelength. The mean index rises by 0.4747 from 656 to 486 nm, for an Abbe number of 6.7, which doesn't count, since the crystal absorbs at or near those wavelengths.", "Sunlight (AM1.5G) offers 33.9 mA/cm² above the band gap of 1.37 eV, of which a film 500 nm thick on a mirror, with no reflection at its front, absorbs 14.5 by direct transitions. With only the radiative loss of a perfect absorber with that gap, a film's efficiency would be 14.0%. With so indirect a gap a real film also absorbs with a phonon's help, as silicon does, and could be far more efficient.", "The remaining notes are on the crystal's structure and ground state.", "At its size, the gap in r²SCAN is typically 20 to 40% too narrow, by our tests, and can be under half the real one."]}, "run_times": {"this_property": ["HSE06 single point (5 atoms, 144 k-points): 11 s on 16 vCPUs (AMD EPYC).", "r²SCAN single point with independent-particle optics, 2 runs (5 atoms, 196 k-points): 29 s (1 k-point for the optics, 22 empty bands) and 13 min (35 empty bands, k·p interpolation between the k-points) on 4 vCPUs (Intel Xeon).", "Together these used 55 vCPU-minutes."]}}